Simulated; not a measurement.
{"material": "amorphous Hf₀.₇Ga₀.₃O₁.₈₅ on Si₃Ge", "family": "amorphous insulators on silicon, germanium and other cubic channels", "design": {"channel": "Si3Ge", "host": "Hf", "guest": "Ga", "share": 0.3, "nitrogen": 0}, "what": "one cell of amorphous Hf₀.₇Ga₀.₃O₁.₈₅", "formula": "Ga12Hf28O74", "method": "Quenched from the melt with the learned potential PET-MAD, which also gave the vibrations, and relaxed with its cell in r²SCAN (our DFT code). The gap with vibrations is from one snapshot, so its difference from the gap at rest is noisy. A gap is at Γ. It passes over one filled level for every 20 anions, and up to as many empty ones that are spread over fewer than ten atoms. The optical permittivity is from r²SCAN in VASP.", "check_against_measurements": {"summary": "This method failed its check, against internal photoemission from one group on 12 channels and photoemission from seven groups on silicon. Between channels, a change in the insulator's conduction edge over the channel's valence edge was 0.68 eV off (root mean square), where 0.5 was allowed and predicting no change gives 0.70. A change of insulator was 0.69 eV off for electrons, against 0.64, and 0.87 for holes, against 0.92. Without silica, both were about twice as far off as predicting no change. Against internal photoemission, the conduction edges of insulators other than silica lay 0.5 eV too low on silicon, on average, and 0.5 eV too high on germanium. Barriers for holes were 0.7 eV too high on average, and Al₂O₃'s and HfO₂'s on silicon 0.9 to 2.3 eV too high. Nine of the alloy channels weren't compared, SiGe among them. The channel's gap, which the barrier for electrons subtracts, is unchecked, as are the density, the permittivity and the bonds.", "properties": {}}, "caveats": ["By our own rule, a cell is partly crystallised if its cations' strongest Bragg peak is over half a perfect crystal's. Glassy ones have 0.15 to 0.4 of it, and some lie between.", "The hybrid's gaps of these glasses can miss those of real films by about 2 eV either way. Silica's is 9.9 eV against a measured 8.9 (Afanas'ev and Stesmans, 2000)."], "quench_ps": 13.8, "partly_crystallised": false, "density_g_cm3": 8.077, "optical_permittivity_zz": 3.967, "gap_ev": {"r2scan": 4.23, "hse06": 5.325, "dielectric_dependent_pbe0": 6.093, "dielectric_dependent_pbe0_with_vibrations": 5.817}, "cations": {"Ga": {"anions_around": 4.5, "median_bond_angstrom": 1.881}, "Hf": {"anions_around": 6.643, "median_bond_angstrom": 2.122}}, "largest_force_left_ev_angstrom": 0.012, "structure_from_learned_potential": {"lattice_angstrom": [[11.301, 0.0, 0.0], [0.0, 11.301, 0.0], [0.0, 0.0, 11.301]], "sites_fractional": [["O", 0.4992, 0.6695, 0.6269], ["O", 0.7204, 0.9938, 0.0623], ["O", 0.3344, 0.1554, 0.7007], ["Hf", 0.6797, 0.6064, 0.5754], ["O", 0.0799, 0.8881, 0.987], ["Hf", 0.1933, 0.1243, 0.5872], ["Hf", 0.9659, 0.0413, 0.284], ["O", 0.2613, 0.7226, 0.5989], ["Hf", 0.485, 0.1032, 0.5854], ["O", 0.8704, 0.8318, 0.9114], ["O", 0.3719, 0.502, 0.4633], ["O", 0.4837, 0.3682, 0.2609], ["O", 0.6256, 0.5711, 0.4046], ["O", 0.2742, 0.2779, 0.3173], ["O", 0.7048, 0.3624, 0.3458], ["Hf", 0.7916, 0.523, 0.3212], ["Ga", 0.384, 0.665, 0.5022], ["Hf", 0.9681, 0.551, 0.6318], ["O", 0.9853, 0.7389, 0.5435], ["Hf", 0.198, 0.4282, 0.4279], ["O", 0.0295, 0.0882, 0.8838], ["Ga", 0.9494, 0.7446, 0.383], ["Ga", 0.5595, 0.8211, 0.652], ["Hf", 0.1315, 0.172, 0.0268], ["O", 0.314, 0.8461, 0.8352], ["O", 0.9617, 0.5966, 0.3082], ["O", 0.9183, 0.9201, 0.1488], ["O", 0.1172, 0.3097, 0.1347], ["Hf", 0.3598, 0.2078, 0.8754], ["O", 0.1447, 0.0546, 0.1764], ["O", 0.1014, 0.7751, 0.7732], ["O", 0.4095, 0.6349, 0.894], ["Ga", 0.1177, 0.8053, 0.6061], ["O", 0.8019, 0.1232, 0.8738], ["O", 0.6107, 0.4422, 0.5975], ["O", 0.3336, 0.0852, 0.4788], ["Hf", 0.9245, 0.2359, 0.7823], ["O", 0.9794, 0.3407, 0.9111], ["Ga", 0.9798, 0.3005, 0.2225], ["O", 0.3185, 0.2259, 0.0643], ["O", 0.9539, 0.1397, 0.1109], ["Ga", 0.3237, 0.6416, 0.0419], ["O", 0.4727, 0.951, 0.6774], ["O", 0.6565, 0.1711, 0.2271], ["O", 0.7997, 0.2272, 0.5394], ["Hf", 0.3254, 0.3718, 0.166], ["Hf", 0.5585, 0.065, 0.112], ["Ga", 0.4838, 0.4855, 0.9026], ["Ga", 0.6825, 0.3004, 0.6288], ["O", 0.0354, 0.5129, 0.0411], ["O", 0.2772, 0.4778, 0.0287], ["O", 0.6889, 0.5312, 0.1779], ["Hf", 0.1431, 0.453, 0.9005], ["O", 0.5959, 0.181, 0.7041], ["Hf", 0.2756, 0.094, 0.3078], ["Hf", 0.7375, 0.7019, 0.8747], ["O", 0.1543, 0.9588, 0.6511], ["O", 0.557, 0.2454, 0.4815], ["O", 0.167, 0.293, 0.5411], ["O", 0.112, 0.5356, 0.535], ["O", 0.5637, 0.2272, 0.0428], ["O", 0.1861, 0.652, 0.9367], ["O", 0.6059, 0.8201, 0.8136], ["O", 0.6103, 0.0272, 0.4749], ["Hf", 0.0117, 0.6997, 0.9431], ["Ga", 0.6823, 0.8884, 0.4116], ["O", 0.4542, 0.6704, 0.1467], ["O", 0.7355, 0.3516, 0.9959], ["O", 0.7918, 0.7554, 0.3283], ["O", 0.2754, 0.7781, 0.1212], ["O", 0.6241, 0.5709, 0.9139], ["Hf", 0.1323, 0.8644, 0.1697], ["O", 0.8326, 0.5456, 0.5017], ["Ga", 0.5862, 0.6068, 0.0811], ["O", 0.2622, 0.9088, 0.2967], ["Hf", 0.4686, 0.9148, 0.8805], ["O", 0.0438, 0.7152, 0.1269], ["O", 0.8567, 0.6013, 0.9616], ["Hf", 0.6413, 0.349, 0.1549], ["O", 0.0357, 0.872, 0.331], ["O", 0.2637, 0.0569, 0.9261], ["O", 0.0314, 0.3714, 0.3685], ["O", 0.6847, 0.7422, 0.0545], ["O", 0.4287, 0.0488, 0.2335], ["Hf", 0.8929, 0.0047, 0.9839], ["O", 0.9539, 0.3736, 0.6431], ["O", 0.4795, 0.9059, 0.054], ["Hf", 0.6506, 0.2307, 0.8801], ["O", 0.1956, 0.2791, 0.8811], ["Hf", 0.9797, 0.2581, 0.5006], ["O", 0.7897, 0.6358, 0.7147], ["O", 0.0916, 0.1052, 0.4163], ["O", 0.4329, 0.7624, 0.3887], ["O", 0.866, 0.4057, 0.1781], ["O", 0.0175, 0.1541, 0.6491], ["Hf", 0.159, 0.9437, 0.838], ["Hf", 0.5324, 0.4173, 0.4229], ["Hf", 0.2713, 0.6671, 0.7771], ["Ga", 0.0734, 0.5652, 0.1908], ["O", 0.8044, 0.9964, 0.3576], ["Ga", 0.8766, 0.4419, 0.008], ["O", 0.6041, 0.8893, 0.2604], ["O", 0.486, 0.336, 0.8428], ["O", 0.4996, 0.4495, 0.0649], ["O", 0.7648, 0.3223, 0.7692], ["O", 0.0242, 0.5618, 0.8019], ["O", 0.2584, 0.4957, 0.7707], ["Hf", 0.7522, 0.8472, 0.1698], ["Hf", 0.4166, 0.8375, 0.2325], ["O", 0.2109, 0.5072, 0.2578], ["O", 0.8939, 0.2006, 0.3352], ["Hf", 0.71, 0.1637, 0.3927], ["O", 0.6798, 0.796, 0.5454], ["O", 0.5097, 0.0857, 0.8997]]}, "structure_after_r2scan": {"lattice_angstrom": [[11.274, -0.048, 0.117], [-0.048, 11.361, -0.141], [0.117, -0.141, 11.269]], "sites_fractional": [["O", 0.4933, 0.6707, 0.6289], ["O", 0.7226, 0.9927, 0.0654], ["O", 0.332, 0.1563, 0.6995], ["Hf", 0.6776, 0.6061, 0.5798], ["O", 0.0844, 0.8836, 0.9849], ["Hf", 0.1909, 0.1262, 0.5875], ["Hf", 0.9675, 0.0411, 0.2838], ["O", 0.2615, 0.7228, 0.5955], ["Hf", 0.4826, 0.1015, 0.5851], ["O", 0.8711, 0.832, 0.9125], ["O", 0.3712, 0.5013, 0.4626], ["O", 0.4846, 0.3666, 0.2632], ["O", 0.6234, 0.5703, 0.4102], ["O", 0.2737, 0.2801, 0.3139], ["O", 0.7037, 0.3635, 0.3479], ["Hf", 0.7916, 0.524, 0.3235], ["Ga", 0.3856, 0.6645, 0.4987], ["Hf", 0.9649, 0.5504, 0.6338], ["O", 0.9846, 0.7401, 0.5432], ["Hf", 0.197, 0.4278, 0.4276], ["O", 0.033, 0.084, 0.8841], ["Ga", 0.9499, 0.7467, 0.3838], ["Ga", 0.5571, 0.8215, 0.6558], ["Hf", 0.1334, 0.1715, 0.0271], ["O", 0.3155, 0.8412, 0.8341], ["O", 0.9621, 0.5974, 0.3083], ["O", 0.9221, 0.9206, 0.1464], ["O", 0.116, 0.3116, 0.1331], ["Hf", 0.3615, 0.2069, 0.8744], ["O", 0.1455, 0.0556, 0.1751], ["O", 0.1032, 0.7721, 0.7711], ["O", 0.4099, 0.6294, 0.889], ["Ga", 0.1183, 0.8037, 0.6055], ["O", 0.8023, 0.1249, 0.876], ["O", 0.6086, 0.4423, 0.602], ["O", 0.3322, 0.0871, 0.477], ["Hf", 0.9213, 0.2365, 0.7811], ["O", 0.9789, 0.3421, 0.9074], ["Ga", 0.9765, 0.3, 0.2208], ["O", 0.3194, 0.2273, 0.0624], ["O", 0.9547, 0.1403, 0.1105], ["Ga", 0.3235, 0.6415, 0.0372], ["O", 0.4733, 0.9532, 0.6802], ["O", 0.661, 0.1725, 0.2257], ["O", 0.797, 0.2275, 0.5384], ["Hf", 0.3284, 0.3754, 0.1637], ["Hf", 0.5605, 0.0676, 0.1112], ["Ga", 0.4851, 0.4844, 0.9066], ["Ga", 0.6788, 0.3013, 0.6303], ["O", 0.0345, 0.5133, 0.0401], ["O", 0.2783, 0.4769, 0.0247], ["O", 0.6884, 0.5323, 0.1821], ["Hf", 0.1444, 0.4515, 0.8965], ["O", 0.5928, 0.181, 0.704], ["Hf", 0.2763, 0.0972, 0.3065], ["Hf", 0.7373, 0.7036, 0.8792], ["O", 0.1541, 0.9592, 0.6503], ["O", 0.555, 0.2434, 0.4824], ["O", 0.1666, 0.2934, 0.5401], ["O", 0.1095, 0.5363, 0.535], ["O", 0.565, 0.2287, 0.0459], ["O", 0.1871, 0.6477, 0.9318], ["O", 0.6038, 0.8185, 0.8167], ["O", 0.6099, 0.0256, 0.4755], ["Hf", 0.0136, 0.6986, 0.9428], ["Ga", 0.6811, 0.8855, 0.4139], ["O", 0.4522, 0.6709, 0.1449], ["O", 0.7355, 0.3548, 0.9956], ["O", 0.7923, 0.7561, 0.3294], ["O", 0.278, 0.7803, 0.1147], ["O", 0.6247, 0.5714, 0.9189], ["Hf", 0.134, 0.8654, 0.1658], ["O", 0.8305, 0.5454, 0.5035], ["Ga", 0.5881, 0.606, 0.0862], ["O", 0.2636, 0.9122, 0.292], ["Hf", 0.4659, 0.9167, 0.8826], ["O", 0.0478, 0.714, 0.1274], ["O", 0.856, 0.6034, 0.9634], ["Hf", 0.6438, 0.3492, 0.1581], ["O", 0.0348, 0.8739, 0.3302], ["O", 0.2695, 0.0536, 0.9232], ["O", 0.03, 0.3705, 0.3688], ["O", 0.6853, 0.743, 0.0608], ["O", 0.4319, 0.0557, 0.2349], ["Hf", 0.8924, 0.0058, 0.9834], ["O", 0.952, 0.3743, 0.6422], ["O", 0.4819, 0.9071, 0.0548], ["Hf", 0.6504, 0.2302, 0.8812], ["O", 0.1974, 0.2773, 0.882], ["Hf", 0.9787, 0.2576, 0.4991], ["O", 0.7888, 0.6363, 0.7173], ["O", 0.0903, 0.1064, 0.4155], ["O", 0.4315, 0.7634, 0.3869], ["O", 0.8634, 0.4042, 0.1787], ["O", 0.0145, 0.1547, 0.6472], ["Hf", 0.1619, 0.9405, 0.8362], ["Hf", 0.532, 0.4149, 0.426], ["Hf", 0.2754, 0.6631, 0.7711], ["Ga", 0.0759, 0.5653, 0.1901], ["O", 0.8023, 0.9957, 0.3537], ["Ga", 0.8766, 0.4451, 0.0077], ["O", 0.603, 0.8876, 0.2636], ["O", 0.4875, 0.3349, 0.8459], ["O", 0.4977, 0.4492, 0.0694], ["O", 0.7632, 0.3215, 0.7691], ["O", 0.0229, 0.5606, 0.8023], ["O", 0.2555, 0.4925, 0.762], ["Hf", 0.7547, 0.8502, 0.1736], ["Hf", 0.4177, 0.8365, 0.2312], ["O", 0.2119, 0.5082, 0.2576], ["O", 0.893, 0.1994, 0.3341], ["Hf", 0.7085, 0.1621, 0.3918], ["O", 0.6778, 0.7952, 0.5475], ["O", 0.513, 0.0861, 0.9023]]}, "run_times": ["r²SCAN and HSE06 on the channel's crystal in our DFT code (8 atoms): 120 s on 16 vCPUs (Intel Xeon).", "melt, quench and vibrations of the glass with PET-MAD, 6 runs (114 atoms): 1,248 to 3,515 s each on 4 vCPUs (AMD EPYC, Intel Xeon).", "r²SCAN relaxation of the glass in our DFT code, 6 runs (114 atoms): 141 to 385 s each on 16 vCPUs (AMD EPYC).", "levels of the glass in our DFT code, once with HSE06 and twice with dielectric-dependent PBE0, 6 runs (114 atoms): 635 to 1,113 s each on 16 vCPUs (AMD EPYC, Intel Xeon).", "melt and quench of the insulator on the channel with PET-MAD, 10 runs (218 atoms): 560 to 1,276 s each on 16 vCPUs (AMD EPYC, Intel Xeon).", "r²SCAN relaxation of the stack in our DFT code, 10 runs (218 atoms): 152 to 430 s each on 16 vCPUs (AMD EPYC, Intel Xeon)."]}